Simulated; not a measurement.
{"material": "amorphous Si₀.₈Nb₀.₂O₂.₁ on GaN", "family": "amorphous insulators on GaN and silicon carbide", "design": {"channel": "GaN", "host": "Si", "guest": "Nb", "share": 0.2, "nitrogen": 0}, "what": "one periodic stack of amorphous Si₀.₈Nb₀.₂O₂.₁ and GaN(0001), with two interfaces", "formula": "Ga120Nb8H18N120O93Si32", "method": "Quenched from the melt with the learned potential PET-MAD, and partly relaxed in r²SCAN with the channel's inner planes held. The barriers use this stack's line-up, HSE06 edges for the channel, and dielectric-dependent PBE0 edges for the vibrating glass. The channel is two mirrored halves, whose backs are capped with hydrogen and face each other across a gap.", "check_against_measurements": {"summary": "Barriers for holes were compared with 18 photoemission values from three groups, mostly of simple oxides on GaN. A change of insulator within one group's values was 0.63 eV off, against 1.03 eV for predicting no change, but among the metal oxides alone it was hardly better than predicting no change. Barriers for electrons failed the same check (1.6 eV off, no better than no change), and oxynitrides, the interface's own dipole and the other properties are unchecked.", "properties": {"barrier for holes": {"bar": "missed, with an error in a change of 0.63 eV, where 0.5 was allowed and predicting no change gives 1.03", "least_change_taken_as_resolved": "0.65 eV"}}, "failed": {"barrier for electrons": "an error in a change of 1.63 eV, against a bar of 0.50 and 1.60 for predicting no change"}}, "known_limit": "Against 12 measured cases on GaN and SiC, ten of this method's conduction edges were within about 0.8 eV, as often high as low. MgO's was about 3 eV too low, and that of an oxide of Al and Ti 1.5 eV too high. So a change in the barrier for electrons between insulators was no better than predicting none.", "caveats": ["By our own rule, a cell is partly crystallised if its cations' strongest Bragg peak is over half a perfect crystal's. Glassy ones have 0.15 to 0.4 of it, and some lie between.", "The hybrid's gaps of these glasses can miss those of real films by about 2 eV either way. Silica's is 9.9 eV against a measured 8.9 (Afanas'ev and Stesmans, 2000), and MgO's barriers on GaN are 2.3 eV for holes and 0.1 for electrons, against a measured 1.2 and 2.8 (Supardan and colleagues, 2019)."], "against_photoemission": "This very pair wasn't compared. In the check's SiO₂ on GaN, the barrier for holes is within 0.1 eV of the median of 2 series of measurements (whose values span 1.2 eV). This design may miss by another amount.", "quench_ps": 13.8, "partly_crystallised": false, "strongest_bragg_peak_of_the_cations": 0.209, "barriers_ev": {"electrons": 1.978, "holes": 2.383}, "r2scan_gap_at_one_k_point_ev": 2.389, "largest_force_left_ev_angstrom": 0.03, "structure_from_learned_potential": {"lattice_angstrom": [[9.567, 5.524, 0.0], [-9.567, 5.524, 0.0], [0.0, 0.0, 48.359]], "sites_fractional": [["Ga", 0.9976, 0.4987, 0.5758], ["Ga", 0.173, 0.8415, 0.5805], ["Ga", 0.0006, 0.0034, 0.5822], ["Ga", 0.1719, 0.3335, 0.5784], ["Ga", 0.3274, 0.6633, 0.5804], ["Ga", 0.3403, 0.1862, 0.5783], ["Ga", 0.4952, 0.4997, 0.5818], ["Ga", 0.6685, 0.8418, 0.5791], ["Ga", 0.4961, 0.0016, 0.574], ["Ga", 0.6602, 0.3294, 0.5849], ["Ga", 0.8273, 0.6725, 0.5836], ["Ga", 0.8397, 0.1787, 0.5818], ["N", 0.1638, 0.67, 0.5673], ["N", 0.3351, 0.0106, 0.5658], ["N", 0.1621, 0.1609, 0.5651], ["N", 0.3332, 0.5057, 0.5655], ["N", 0.4943, 0.833, 0.5674], ["N", 0.5157, 0.3426, 0.565], ["N", 0.6636, 0.6697, 0.5671], ["N", 0.8375, 0.011, 0.5678], ["N", 0.6666, 0.168, 0.5681], ["N", 0.8295, 0.5012, 0.5709], ["N", 0.9998, 0.8331, 0.569], ["N", 0.004, 0.338, 0.5657], ["Ga", 0.1673, 0.6677, 0.5263], ["Ga", 0.3323, 0.0019, 0.5256], ["Ga", 0.1655, 0.165, 0.526], ["Ga", 0.3341, 0.5002, 0.5263], ["Ga", 0.4993, 0.8316, 0.526], ["Ga", 0.5023, 0.335, 0.5263], ["Ga", 0.6654, 0.6655, 0.5271], ["Ga", 0.8354, 0.0025, 0.5272], ["Ga", 0.6684, 0.1693, 0.5268], ["Ga", 0.8301, 0.4999, 0.5277], ["Ga", 0.9994, 0.8334, 0.5278], ["Ga", 0.0009, 0.3329, 0.5258], ["N", 0.0, 0.5, 0.5133], ["N", 0.1667, 0.8333, 0.5133], ["N", 0.0, 0.0, 0.5133], ["N", 0.1667, 0.3333, 0.5133], ["N", 0.3333, 0.6667, 0.5133], ["N", 0.3333, 0.1667, 0.5133], ["N", 0.5, 0.5, 0.5133], ["N", 0.6667, 0.8333, 0.5133], ["N", 0.5, 0.0, 0.5133], ["N", 0.6667, 0.3333, 0.5133], ["N", 0.8333, 0.6667, 0.5133], ["N", 0.8333, 0.1667, 0.5133], ["Ga", 0.0, 0.5, 0.4728], ["Ga", 0.1667, 0.8333, 0.4728], ["Ga", 0.0, 0.0, 0.4728], ["Ga", 0.1667, 0.3333, 0.4728], ["Ga", 0.3333, 0.6667, 0.4728], ["Ga", 0.3333, 0.1667, 0.4728], ["Ga", 0.5, 0.5, 0.4728], ["Ga", 0.6667, 0.8333, 0.4728], ["Ga", 0.5, 0.0, 0.4728], ["Ga", 0.6667, 0.3333, 0.4728], ["Ga", 0.8333, 0.6667, 0.4728], ["Ga", 0.8333, 0.1667, 0.4728], ["N", 0.1667, 0.6667, 0.4595], ["N", 0.3333, 1.0, 0.4595], ["N", 0.1667, 0.1667, 0.4595], ["N", 0.3333, 0.5, 0.4595], ["N", 0.5, 0.8333, 0.4595], ["N", 0.5, 0.3333, 0.4595], ["N", 0.6667, 0.6667, 0.4595], ["N", 0.8333, 1.0, 0.4595], ["N", 0.6667, 0.1667, 0.4595], ["N", 0.8333, 0.5, 0.4595], ["N", 0.0, 0.8333, 0.4595], ["N", 1.0, 0.3333, 0.4595], ["Ga", 0.1667, 0.6667, 0.4191], ["Ga", 0.3333, 1.0, 0.4191], ["Ga", 0.1667, 0.1667, 0.4191], ["Ga", 0.3333, 0.5, 0.4191], ["Ga", 0.5, 0.8333, 0.4191], ["Ga", 0.5, 0.3333, 0.4191], ["Ga", 0.6667, 0.6667, 0.4191], ["Ga", 0.8333, 1.0, 0.4191], ["Ga", 0.6667, 0.1667, 0.4191], ["Ga", 0.8333, 0.5, 0.4191], ["Ga", 0.0, 0.8333, 0.4191], ["Ga", 1.0, 0.3333, 0.4191], ["N", 0.0, 0.5, 0.4058], ["N", 0.1667, 0.8333, 0.4058], ["N", 0.0, 0.0, 0.4058], ["N", 0.1667, 0.3333, 0.4058], ["N", 0.3333, 0.6667, 0.4058], ["N", 0.3333, 0.1667, 0.4058], ["N", 0.5, 0.5, 0.4058], ["N", 0.6667, 0.8333, 0.4058], ["N", 0.5, 0.0, 0.4058], ["N", 0.6667, 0.3333, 0.4058], ["N", 0.8333, 0.6667, 0.4058], ["N", 0.8333, 0.1667, 0.4058], ["Ga", 0.0, 0.5, 0.3654], ["Ga", 0.1667, 0.8333, 0.3654], ["Ga", 0.0, 0.0, 0.3654], ["Ga", 0.1667, 0.3333, 0.3654], ["Ga", 0.3333, 0.6667, 0.3654], ["Ga", 0.3333, 0.1667, 0.3654], ["Ga", 0.5, 0.5, 0.3654], ["Ga", 0.6667, 0.8333, 0.3654], ["Ga", 0.5, 0.0, 0.3654], ["Ga", 0.6667, 0.3333, 0.3654], ["Ga", 0.8333, 0.6667, 0.3654], ["Ga", 0.8333, 0.1667, 0.3654], ["N", 0.1667, 0.6667, 0.3521], ["N", 0.3333, 1.0, 0.3521], ["N", 0.1667, 0.1667, 0.3521], ["N", 0.3333, 0.5, 0.3521], ["N", 0.5, 0.8333, 0.3521], ["N", 0.5, 0.3333, 0.3521], ["N", 0.6667, 0.6667, 0.3521], ["N", 0.8333, 1.0, 0.3521], ["N", 0.6667, 0.1667, 0.3521], ["N", 0.8333, 0.5, 0.3521], ["N", 0.0, 0.8333, 0.3521], ["N", 1.0, 0.3333, 0.3521], ["H", 0.3333, 1.0, 0.331], ["H", 0.1667, 0.1667, 0.331], ["H", 0.3333, 0.5, 0.331], ["H", 0.5, 0.8333, 0.331], ["H", 0.6667, 0.6667, 0.331], ["H", 0.6667, 0.1667, 0.331], ["H", 0.8333, 0.5, 0.331], ["H", 0.0, 0.8333, 0.331], ["H", 1.0, 0.3333, 0.331], ["Ga", 0.0017, 0.5006, 0.0055], ["Ga", 0.1702, 0.8362, 0.0007], ["Ga", 0.9978, 0.998, 0.0011], ["Ga", 0.1668, 0.3315, 0.9998], ["Ga", 0.3286, 0.6615, 0.9986], ["Ga", 0.3272, 0.1624, 0.9991], ["Ga", 0.4961, 0.5006, 0.9992], ["Ga", 0.6692, 0.8302, 0.998], ["Ga", 0.4997, 0.9951, 0.0007], ["Ga", 0.6591, 0.3236, 0.9997], ["Ga", 0.8404, 0.6692, 0.9976], ["Ga", 0.8326, 0.1674, 0.0007], ["N", 0.1659, 0.6683, 0.0142], ["N", 0.3366, 0.0022, 0.0136], ["N", 0.1644, 0.1649, 0.0137], ["N", 0.3298, 0.4982, 0.0136], ["N", 0.4991, 0.8261, 0.012], ["N", 0.4955, 0.3322, 0.0117], ["N", 0.6707, 0.6628, 0.0119], ["N", 0.8302, 0.9991, 0.0129], ["N", 0.6647, 0.1629, 0.0143], ["N", 0.8292, 0.4956, 0.0109], ["N", 0.9995, 0.8301, 0.0143], ["N", 0.0011, 0.3339, 0.0138], ["Ga", 0.1683, 0.6685, 0.0544], ["Ga", 0.3341, 0.0009, 0.0537], ["Ga", 0.1666, 0.1664, 0.0537], ["Ga", 0.3328, 0.4999, 0.0535], ["Ga", 0.5002, 0.8319, 0.0529], ["Ga", 0.4986, 0.3333, 0.0529], ["Ga", 0.6676, 0.6664, 0.0527], ["Ga", 0.8325, 0.9992, 0.0533], ["Ga", 0.6663, 0.1659, 0.054], ["Ga", 0.8314, 0.5, 0.0535], ["Ga", 0.9997, 0.8326, 0.0538], ["Ga", 0.0006, 0.3322, 0.0543], ["N", 0.0, 0.5, 0.0669], ["N", 0.1667, 0.8333, 0.0669], ["N", 0.0, 0.0, 0.0669], ["N", 0.1667, 0.3333, 0.0669], ["N", 0.3333, 0.6667, 0.0669], ["N", 0.3333, 0.1667, 0.0669], ["N", 0.5, 0.5, 0.0669], ["N", 0.6667, 0.8333, 0.0669], ["N", 0.5, 0.0, 0.0669], ["N", 0.6667, 0.3333, 0.0669], ["N", 0.8333, 0.6667, 0.0669], ["N", 0.8333, 0.1667, 0.0669], ["Ga", 0.0, 0.5, 0.1074], ["Ga", 0.1667, 0.8333, 0.1074], ["Ga", 0.0, 0.0, 0.1074], ["Ga", 0.1667, 0.3333, 0.1074], ["Ga", 0.3333, 0.6667, 0.1074], ["Ga", 0.3333, 0.1667, 0.1074], ["Ga", 0.5, 0.5, 0.1074], ["Ga", 0.6667, 0.8333, 0.1074], ["Ga", 0.5, 0.0, 0.1074], ["Ga", 0.6667, 0.3333, 0.1074], ["Ga", 0.8333, 0.6667, 0.1074], ["Ga", 0.8333, 0.1667, 0.1074], ["N", 0.1667, 0.6667, 0.1206], ["N", 0.3333, 1.0, 0.1206], ["N", 0.1667, 0.1667, 0.1206], ["N", 0.3333, 0.5, 0.1206], ["N", 0.5, 0.8333, 0.1206], ["N", 0.5, 0.3333, 0.1206], ["N", 0.6667, 0.6667, 0.1206], ["N", 0.8333, 1.0, 0.1206], ["N", 0.6667, 0.1667, 0.1206], ["N", 0.8333, 0.5, 0.1206], ["N", 0.0, 0.8333, 0.1206], ["N", 1.0, 0.3333, 0.1206], ["Ga", 0.1667, 0.6667, 0.1611], ["Ga", 0.3333, 1.0, 0.1611], ["Ga", 0.1667, 0.1667, 0.1611], ["Ga", 0.3333, 0.5, 0.1611], ["Ga", 0.5, 0.8333, 0.1611], ["Ga", 0.5, 0.3333, 0.1611], ["Ga", 0.6667, 0.6667, 0.1611], ["Ga", 0.8333, 1.0, 0.1611], ["Ga", 0.6667, 0.1667, 0.1611], ["Ga", 0.8333, 0.5, 0.1611], ["Ga", 0.0, 0.8333, 0.1611], ["Ga", 1.0, 0.3333, 0.1611], ["N", 0.0, 0.5, 0.1744], ["N", 0.1667, 0.8333, 0.1744], ["N", 0.0, 0.0, 0.1744], ["N", 0.1667, 0.3333, 0.1744], ["N", 0.3333, 0.6667, 0.1744], ["N", 0.3333, 0.1667, 0.1744], ["N", 0.5, 0.5, 0.1744], ["N", 0.6667, 0.8333, 0.1744], ["N", 0.5, 0.0, 0.1744], ["N", 0.6667, 0.3333, 0.1744], ["N", 0.8333, 0.6667, 0.1744], ["N", 0.8333, 0.1667, 0.1744], ["Ga", 0.0, 0.5, 0.2148], ["Ga", 0.1667, 0.8333, 0.2148], ["Ga", 0.0, 0.0, 0.2148], ["Ga", 0.1667, 0.3333, 0.2148], ["Ga", 0.3333, 0.6667, 0.2148], ["Ga", 0.3333, 0.1667, 0.2148], ["Ga", 0.5, 0.5, 0.2148], ["Ga", 0.6667, 0.8333, 0.2148], ["Ga", 0.5, 0.0, 0.2148], ["Ga", 0.6667, 0.3333, 0.2148], ["Ga", 0.8333, 0.6667, 0.2148], ["Ga", 0.8333, 0.1667, 0.2148], ["N", 0.1667, 0.6667, 0.2281], ["N", 0.3333, 1.0, 0.2281], ["N", 0.1667, 0.1667, 0.2281], ["N", 0.3333, 0.5, 0.2281], ["N", 0.5, 0.8333, 0.2281], ["N", 0.5, 0.3333, 0.2281], ["N", 0.6667, 0.6667, 0.2281], ["N", 0.8333, 1.0, 0.2281], ["N", 0.6667, 0.1667, 0.2281], ["N", 0.8333, 0.5, 0.2281], ["N", 0.0, 0.8333, 0.2281], ["N", 1.0, 0.3333, 0.2281], ["H", 0.3333, 1.0, 0.2492], ["H", 0.1667, 0.1667, 0.2492], ["H", 0.3333, 0.5, 0.2492], ["H", 0.5, 0.8333, 0.2492], ["H", 0.6667, 0.6667, 0.2492], ["H", 0.6667, 0.1667, 0.2492], ["H", 0.8333, 0.5, 0.2492], ["H", 0.0, 0.8333, 0.2492], ["H", 1.0, 0.3333, 0.2492], ["Si", 0.2802, 0.6585, 0.6997], ["Si", 0.2323, 0.275, 0.7239], ["Nb", 0.2564, 0.1114, 0.924], ["O", 0.7687, 0.9622, 0.7665], ["O", 0.351, 0.3706, 0.6512], ["O", 0.9146, 0.2034, 0.6623], ["O", 0.9213, 0.4555, 0.6547], ["O", 0.0077, 0.4456, 0.8188], ["O", 0.1654, 0.6524, 0.783], ["O", 0.8332, 0.1935, 0.9641], ["O", 0.292, 0.1488, 0.9609], ["O", 0.6836, 0.8617, 0.6162], ["O", 0.88, 0.1855, 0.7365], ["Nb", 0.5788, 0.6519, 0.9364], ["Si", 0.8131, 0.6274, 0.72], ["Nb", 0.5589, 0.1258, 0.9376], ["Si", 0.0119, 0.5341, 0.7923], ["O", 0.2116, 0.5433, 0.7238], ["O", 0.9566, 0.415, 0.7059], ["O", 0.5659, 0.4195, 0.8555], ["Si", 0.5065, 0.7611, 0.834], ["O", 0.2581, 0.8712, 0.6149], ["Si", 0.9374, 0.746, 0.78], ["O", 0.2241, 0.7981, 0.8672], ["Si", 0.1687, 0.0423, 0.8545], ["O", 0.4482, 0.1874, 0.9184], ["O", 0.923, 0.6128, 0.7975], ["O", 0.2665, 0.1146, 0.6186], ["Si", 0.7859, 0.9124, 0.7973], ["O", 0.8343, 0.7973, 0.792], ["O", 0.9233, 0.94, 0.6757], ["O", 0.2585, 0.6379, 0.9639], ["O", 0.0799, 0.9246, 0.9199], ["O", 0.2474, 0.0534, 0.826], ["Si", 0.6771, 0.7278, 0.6312], ["Si", 0.0754, 0.2646, 0.6697], ["Si", 0.1081, 0.6684, 0.886], ["O", 0.2893, 0.6148, 0.6172], ["O", 0.9665, 0.6765, 0.8949], ["O", 0.8488, 0.2776, 0.6137], ["O", 0.5453, 0.168, 0.8638], ["Si", 0.8465, 0.288, 0.647], ["O", 0.6636, 0.5144, 0.9453], ["O", 0.4608, 0.5304, 0.963], ["O", 0.2199, 0.1236, 0.7285], ["O", 0.1549, 0.4233, 0.6596], ["Si", 0.2461, 0.9874, 0.7965], ["O", 0.1917, 0.681, 0.9143], ["O", 0.1292, 0.159, 0.6562], ["O", 0.9059, 0.6171, 0.6952], ["O", 0.1746, 0.8688, 0.9637], ["Nb", 0.409, 0.9695, 0.8709], ["Si", 0.7718, 0.8468, 0.6899], ["O", 0.6903, 0.2086, 0.6595], ["O", 0.4953, 0.9812, 0.9626], ["O", 0.2481, 0.4852, 0.9199], ["O", 0.1242, 0.2727, 0.6142], ["O", 0.2749, 0.0635, 0.8795], ["O", 0.3848, 0.6392, 0.6779], ["O", 0.1391, 0.9295, 0.6564], ["O", 0.7716, 0.7426, 0.7126], ["O", 0.7242, 0.1807, 0.9169], ["Si", 0.9417, 0.393, 0.8494], ["O", 0.3323, 0.9063, 0.8021], ["O", 0.3908, 0.3785, 0.7126], ["O", 0.7877, 0.6815, 0.6204], ["O", 0.681, 0.7994, 0.9609], ["O", 0.7462, 0.6849, 0.8615], ["O", 0.5865, 0.2965, 0.6208], ["Si", 0.5607, 0.2304, 0.6516], ["Si", 0.865, 0.2738, 0.9354], ["O", 0.965, 0.4295, 0.7656], ["O", 0.3691, 0.694, 0.8147], ["O", 0.1741, 0.3218, 0.7502], ["Si", 0.3225, 0.7629, 0.7911], ["O", 0.986, 0.963, 0.9645], ["O", 0.5402, 0.5572, 0.8991], ["O", 0.914, 0.6935, 0.9593], ["O", 0.6395, 0.8366, 0.8136], ["O", 0.4225, 0.072, 0.6521], ["O", 0.4895, 0.2228, 0.7296], ["O", 0.0363, 0.8848, 0.8573], ["O", 0.4193, 0.8004, 0.764], ["O", 0.9005, 0.6836, 0.7486], ["O", 0.3296, 0.957, 0.739], ["O", 0.9292, 0.2409, 0.8543], ["O", 0.4592, 0.7252, 0.9258], ["Si", 0.5255, 0.353, 0.7091], ["O", 0.3314, 0.1211, 0.7763], ["O", 0.0945, 0.8806, 0.7831], ["Si", 0.2914, 0.6391, 0.9316], ["O", 0.7866, 0.3746, 0.8487], ["O", 0.1456, 0.3095, 0.963], ["Si", 0.3438, 0.1075, 0.7433], ["Nb", 0.8102, 0.5441, 0.925], ["O", 0.3621, 0.3422, 0.6016], ["Si", 0.749, 0.028, 0.7377], ["O", 0.8921, 0.0395, 0.818], ["Nb", 0.345, 0.5399, 0.6455], ["Si", 0.1482, 0.3305, 0.9306], ["Si", 0.6466, 0.3371, 0.8663], ["Si", 0.0299, 0.9846, 0.6506], ["O", 0.5208, 0.5964, 0.6225], ["O", 0.7103, 0.4131, 0.8965], ["O", 0.1514, 0.6543, 0.6823], ["O", 0.1101, 0.2619, 0.7023], ["Si", 0.9857, 0.5379, 0.6838], ["O", 0.2031, 0.2371, 0.9138], ["O", 0.6187, 0.2655, 0.9633], ["O", 0.8897, 0.4346, 0.9386], ["O", 0.499, 0.6276, 0.8493], ["O", 0.6004, 0.0251, 0.7384], ["O", 0.0439, 0.5147, 0.871], ["Si", 0.2746, 0.9884, 0.6365], ["Nb", 0.886, 0.8189, 0.8831], ["Si", 0.4397, 0.9009, 0.738], ["O", 0.5444, 0.3195, 0.6772], ["O", 0.9926, 0.2781, 0.9188], ["Si", 0.2535, 0.2575, 0.6275], ["O", 0.1074, 0.1484, 0.8531], ["O", 0.6676, 0.4805, 0.7216], ["Si", 0.5785, 0.5645, 0.8672], ["O", 0.673, 0.7536, 0.6644], ["O", 0.5008, 0.8793, 0.8535], ["O", 0.396, 0.811, 0.7101], ["O", 0.8635, 0.9767, 0.8728], ["O", 0.4469, 0.9625, 0.9057], ["Nb", 0.0362, 0.3713, 0.7366], ["O", 0.739, 0.9485, 0.7085], ["Si", 0.9431, 0.1032, 0.8494], ["O", 0.9776, 0.9677, 0.6196], ["O", 0.7912, 0.7329, 0.9163], ["Si", 0.0329, 0.8583, 0.9518]]}, "structure_after_r2scan": {"lattice_angstrom": [[9.567, 5.524, 0.0], [-9.567, 5.524, 0.0], [0.0, 0.0, 48.359]], "sites_fractional": [["Ga", 0.9986, 0.4985, 0.5763], ["Ga", 0.1743, 0.8404, 0.5804], ["Ga", 0.0002, 0.0006, 0.5819], ["Ga", 0.1702, 0.3329, 0.5787], ["Ga", 0.3275, 0.6614, 0.581], ["Ga", 0.3419, 0.1856, 0.5782], ["Ga", 0.4958, 0.4983, 0.5823], ["Ga", 0.6683, 0.8399, 0.5796], ["Ga", 0.4957, 0.0002, 0.5748], ["Ga", 0.6595, 0.3274, 0.5848], ["Ga", 0.827, 0.6708, 0.5837], ["Ga", 0.8384, 0.1757, 0.5819], ["N", 0.1649, 0.6689, 0.5673], ["N", 0.3354, 0.0101, 0.5657], ["N", 0.1628, 0.1619, 0.5656], ["N", 0.3337, 0.5031, 0.566], ["N", 0.4942, 0.8316, 0.5677], ["N", 0.5172, 0.342, 0.5646], ["N", 0.6638, 0.6687, 0.5672], ["N", 0.8373, 0.0087, 0.5678], ["N", 0.6669, 0.1667, 0.5682], ["N", 0.8298, 0.4999, 0.5711], ["N", 0.0003, 0.8315, 0.569], ["N", 0.0033, 0.3365, 0.5659], ["Ga", 0.1674, 0.6675, 0.5264], ["Ga", 0.3327, 0.002, 0.5256], ["Ga", 0.1655, 0.1653, 0.5262], ["Ga", 0.3344, 0.5001, 0.5265], ["Ga", 0.4993, 0.8315, 0.5263], ["Ga", 0.5027, 0.3352, 0.5261], ["Ga", 0.6654, 0.6653, 0.5273], ["Ga", 0.835, 0.0021, 0.5272], ["Ga", 0.6681, 0.169, 0.5269], ["Ga", 0.8301, 0.4998, 0.5278], ["Ga", 0.9993, 0.8329, 0.5278], ["Ga", 0.0009, 0.3329, 0.5259], ["N", 0.0, 0.5, 0.5133], ["N", 0.1667, 0.8333, 0.5133], ["N", 0.0, 0.0, 0.5133], ["N", 0.1667, 0.3333, 0.5133], ["N", 0.3333, 0.6667, 0.5133], ["N", 0.3333, 0.1667, 0.5133], ["N", 0.5, 0.5, 0.5133], ["N", 0.6667, 0.8333, 0.5133], ["N", 0.5, 0.0, 0.5133], ["N", 0.6667, 0.3333, 0.5133], ["N", 0.8333, 0.6667, 0.5133], ["N", 0.8333, 0.1667, 0.5133], ["Ga", 0.0, 0.5, 0.4728], ["Ga", 0.1667, 0.8333, 0.4728], ["Ga", 0.0, 0.0, 0.4728], ["Ga", 0.1667, 0.3333, 0.4728], ["Ga", 0.3333, 0.6667, 0.4728], ["Ga", 0.3333, 0.1667, 0.4728], ["Ga", 0.5, 0.5, 0.4728], ["Ga", 0.6667, 0.8333, 0.4728], ["Ga", 0.5, 0.0, 0.4728], ["Ga", 0.6667, 0.3333, 0.4728], ["Ga", 0.8333, 0.6667, 0.4728], ["Ga", 0.8333, 0.1667, 0.4728], ["N", 0.1667, 0.6667, 0.4595], ["N", 0.3333, 1.0, 0.4595], ["N", 0.1667, 0.1667, 0.4595], ["N", 0.3333, 0.5, 0.4595], ["N", 0.5, 0.8333, 0.4595], ["N", 0.5, 0.3333, 0.4595], ["N", 0.6667, 0.6667, 0.4595], ["N", 0.8333, 1.0, 0.4595], ["N", 0.6667, 0.1667, 0.4595], ["N", 0.8333, 0.5, 0.4595], ["N", 0.0, 0.8333, 0.4595], ["N", 1.0, 0.3333, 0.4595], ["Ga", 0.1667, 0.6667, 0.4191], ["Ga", 0.3333, 1.0, 0.4191], ["Ga", 0.1667, 0.1667, 0.4191], ["Ga", 0.3333, 0.5, 0.4191], ["Ga", 0.5, 0.8333, 0.4191], ["Ga", 0.5, 0.3333, 0.4191], ["Ga", 0.6667, 0.6667, 0.4191], ["Ga", 0.8333, 1.0, 0.4191], ["Ga", 0.6667, 0.1667, 0.4191], ["Ga", 0.8333, 0.5, 0.4191], ["Ga", 0.0, 0.8333, 0.4191], ["Ga", 1.0, 0.3333, 0.4191], ["N", 0.0, 0.5, 0.4058], ["N", 0.1667, 0.8333, 0.4058], ["N", 0.0, 0.0, 0.4058], ["N", 0.1667, 0.3333, 0.4058], ["N", 0.3333, 0.6667, 0.4058], ["N", 0.3333, 0.1667, 0.4058], ["N", 0.5, 0.5, 0.4058], ["N", 0.6667, 0.8333, 0.4058], ["N", 0.5, 0.0, 0.4058], ["N", 0.6667, 0.3333, 0.4058], ["N", 0.8333, 0.6667, 0.4058], ["N", 0.8333, 0.1667, 0.4058], ["Ga", 0.0, 0.5, 0.3654], ["Ga", 0.1667, 0.8333, 0.3654], ["Ga", 0.0, 0.0, 0.3654], ["Ga", 0.1667, 0.3333, 0.3654], ["Ga", 0.3333, 0.6667, 0.3654], ["Ga", 0.3333, 0.1667, 0.3654], ["Ga", 0.5, 0.5, 0.3654], ["Ga", 0.6667, 0.8333, 0.3654], ["Ga", 0.5, 0.0, 0.3654], ["Ga", 0.6667, 0.3333, 0.3654], ["Ga", 0.8333, 0.6667, 0.3654], ["Ga", 0.8333, 0.1667, 0.3654], ["N", 0.1667, 0.6667, 0.3521], ["N", 0.3333, 1.0, 0.3521], ["N", 0.1667, 0.1667, 0.3521], ["N", 0.3333, 0.5, 0.3521], ["N", 0.5, 0.8333, 0.3521], ["N", 0.5, 0.3333, 0.3521], ["N", 0.6667, 0.6667, 0.3521], ["N", 0.8333, 1.0, 0.3521], ["N", 0.6667, 0.1667, 0.3521], ["N", 0.8333, 0.5, 0.3521], ["N", 0.0, 0.8333, 0.3521], ["N", 1.0, 0.3333, 0.3521], ["H", 0.3333, 1.0, 0.331], ["H", 0.1667, 0.1667, 0.331], ["H", 0.3333, 0.5, 0.331], ["H", 0.5, 0.8333, 0.331], ["H", 0.6667, 0.6667, 0.331], ["H", 0.6667, 0.1667, 0.331], ["H", 0.8333, 0.5, 0.331], ["H", 0.0, 0.8333, 0.331], ["H", 1.0, 0.3333, 0.331], ["Ga", 0.0023, 0.5007, 0.0044], ["Ga", 0.1709, 0.8371, 0.0], ["Ga", 0.9979, 0.9977, 0.0011], ["Ga", 0.1673, 0.3312, 0.9999], ["Ga", 0.3294, 0.661, 0.9988], ["Ga", 0.3278, 0.1631, 0.9992], ["Ga", 0.4971, 0.5004, 0.9995], ["Ga", 0.6695, 0.8293, 0.9983], ["Ga", 0.5006, 0.9946, 0.0009], ["Ga", 0.6591, 0.3229, 0.9995], ["Ga", 0.8402, 0.6681, 0.998], ["Ga", 0.8331, 0.1668, 0.001], ["N", 0.1662, 0.6689, 0.0138], ["N", 0.3369, 0.0021, 0.0134], ["N", 0.1646, 0.1644, 0.0138], ["N", 0.3304, 0.4977, 0.0138], ["N", 0.4997, 0.8255, 0.0123], ["N", 0.4963, 0.3318, 0.0119], ["N", 0.671, 0.6624, 0.0123], ["N", 0.8307, 0.9985, 0.0131], ["N", 0.6652, 0.1625, 0.0143], ["N", 0.8296, 0.4945, 0.0111], ["N", 0.0007, 0.8302, 0.0143], ["N", 0.0017, 0.3343, 0.0137], ["Ga", 0.168, 0.6685, 0.0541], ["Ga", 0.3339, 0.0008, 0.0535], ["Ga", 0.1666, 0.1663, 0.0537], ["Ga", 0.3328, 0.4998, 0.0535], ["Ga", 0.5003, 0.8318, 0.053], ["Ga", 0.4987, 0.3332, 0.0529], ["Ga", 0.6676, 0.6663, 0.0529], ["Ga", 0.8325, 0.9991, 0.0534], ["Ga", 0.6662, 0.1658, 0.054], ["Ga", 0.8316, 0.4998, 0.0533], ["Ga", 1.0, 0.8327, 0.0538], ["Ga", 0.0007, 0.3326, 0.0542], ["N", 0.0, 0.5, 0.0669], ["N", 0.1667, 0.8333, 0.0669], ["N", 0.0, 0.0, 0.0669], ["N", 0.1667, 0.3333, 0.0669], ["N", 0.3333, 0.6667, 0.0669], ["N", 0.3333, 0.1667, 0.0669], ["N", 0.5, 0.5, 0.0669], ["N", 0.6667, 0.8333, 0.0669], ["N", 0.5, 0.0, 0.0669], ["N", 0.6667, 0.3333, 0.0669], ["N", 0.8333, 0.6667, 0.0669], ["N", 0.8333, 0.1667, 0.0669], ["Ga", 0.0, 0.5, 0.1074], ["Ga", 0.1667, 0.8333, 0.1074], ["Ga", 0.0, 0.0, 0.1074], ["Ga", 0.1667, 0.3333, 0.1074], ["Ga", 0.3333, 0.6667, 0.1074], ["Ga", 0.3333, 0.1667, 0.1074], ["Ga", 0.5, 0.5, 0.1074], ["Ga", 0.6667, 0.8333, 0.1074], ["Ga", 0.5, 0.0, 0.1074], ["Ga", 0.6667, 0.3333, 0.1074], ["Ga", 0.8333, 0.6667, 0.1074], ["Ga", 0.8333, 0.1667, 0.1074], ["N", 0.1667, 0.6667, 0.1206], ["N", 0.3333, 1.0, 0.1206], ["N", 0.1667, 0.1667, 0.1206], ["N", 0.3333, 0.5, 0.1206], ["N", 0.5, 0.8333, 0.1206], ["N", 0.5, 0.3333, 0.1206], ["N", 0.6667, 0.6667, 0.1206], ["N", 0.8333, 1.0, 0.1206], ["N", 0.6667, 0.1667, 0.1206], ["N", 0.8333, 0.5, 0.1206], ["N", 0.0, 0.8333, 0.1206], ["N", 1.0, 0.3333, 0.1206], ["Ga", 0.1667, 0.6667, 0.1611], ["Ga", 0.3333, 1.0, 0.1611], ["Ga", 0.1667, 0.1667, 0.1611], ["Ga", 0.3333, 0.5, 0.1611], ["Ga", 0.5, 0.8333, 0.1611], ["Ga", 0.5, 0.3333, 0.1611], ["Ga", 0.6667, 0.6667, 0.1611], ["Ga", 0.8333, 1.0, 0.1611], ["Ga", 0.6667, 0.1667, 0.1611], ["Ga", 0.8333, 0.5, 0.1611], ["Ga", 0.0, 0.8333, 0.1611], ["Ga", 1.0, 0.3333, 0.1611], ["N", 0.0, 0.5, 0.1744], ["N", 0.1667, 0.8333, 0.1744], ["N", 0.0, 0.0, 0.1744], ["N", 0.1667, 0.3333, 0.1744], ["N", 0.3333, 0.6667, 0.1744], ["N", 0.3333, 0.1667, 0.1744], ["N", 0.5, 0.5, 0.1744], ["N", 0.6667, 0.8333, 0.1744], ["N", 0.5, 0.0, 0.1744], ["N", 0.6667, 0.3333, 0.1744], ["N", 0.8333, 0.6667, 0.1744], ["N", 0.8333, 0.1667, 0.1744], ["Ga", 0.0, 0.5, 0.2148], ["Ga", 0.1667, 0.8333, 0.2148], ["Ga", 0.0, 0.0, 0.2148], ["Ga", 0.1667, 0.3333, 0.2148], ["Ga", 0.3333, 0.6667, 0.2148], ["Ga", 0.3333, 0.1667, 0.2148], ["Ga", 0.5, 0.5, 0.2148], ["Ga", 0.6667, 0.8333, 0.2148], ["Ga", 0.5, 0.0, 0.2148], ["Ga", 0.6667, 0.3333, 0.2148], ["Ga", 0.8333, 0.6667, 0.2148], ["Ga", 0.8333, 0.1667, 0.2148], ["N", 0.1667, 0.6667, 0.2281], ["N", 0.3333, 1.0, 0.2281], ["N", 0.1667, 0.1667, 0.2281], ["N", 0.3333, 0.5, 0.2281], ["N", 0.5, 0.8333, 0.2281], ["N", 0.5, 0.3333, 0.2281], ["N", 0.6667, 0.6667, 0.2281], ["N", 0.8333, 1.0, 0.2281], ["N", 0.6667, 0.1667, 0.2281], ["N", 0.8333, 0.5, 0.2281], ["N", 0.0, 0.8333, 0.2281], ["N", 1.0, 0.3333, 0.2281], ["H", 0.3333, 1.0, 0.2492], ["H", 0.1667, 0.1667, 0.2492], ["H", 0.3333, 0.5, 0.2492], ["H", 0.5, 0.8333, 0.2492], ["H", 0.6667, 0.6667, 0.2492], ["H", 0.6667, 0.1667, 0.2492], ["H", 0.8333, 0.5, 0.2492], ["H", 0.0, 0.8333, 0.2492], ["H", 1.0, 0.3333, 0.2492], ["Si", 0.2827, 0.6457, 0.7005], ["Si", 0.2351, 0.2601, 0.7247], ["Nb", 0.2539, 0.1034, 0.9247], ["O", 0.7732, 0.9492, 0.768], ["O", 0.3566, 0.3678, 0.6525], ["O", 0.9154, 0.192, 0.6636], ["O", 0.9206, 0.4422, 0.6562], ["O", 0.009, 0.4343, 0.8198], ["O", 0.1683, 0.6415, 0.7843], ["O", 0.8344, 0.186, 0.9642], ["O", 0.2897, 0.1485, 0.9613], ["O", 0.6821, 0.8586, 0.6167], ["O", 0.8853, 0.1723, 0.7384], ["Nb", 0.5827, 0.6478, 0.9369], ["Si", 0.8148, 0.6164, 0.7211], ["Nb", 0.5602, 0.1201, 0.9377], ["Si", 0.0144, 0.5225, 0.7931], ["O", 0.2164, 0.5296, 0.7245], ["O", 0.9601, 0.3994, 0.707], ["O", 0.5719, 0.4145, 0.8564], ["Si", 0.5094, 0.7529, 0.8353], ["O", 0.2636, 0.8706, 0.6145], ["Si", 0.9398, 0.7353, 0.7814], ["O", 0.2257, 0.791, 0.868], ["Si", 0.1718, 0.033, 0.855], ["O", 0.4461, 0.1792, 0.9194], ["O", 0.9254, 0.6009, 0.7983], ["O", 0.2664, 0.1096, 0.6189], ["Si", 0.7892, 0.9011, 0.7989], ["O", 0.8385, 0.7864, 0.7944], ["O", 0.9251, 0.9343, 0.6754], ["O", 0.2612, 0.6338, 0.964], ["O", 0.0706, 0.9174, 0.9195], ["O", 0.2543, 0.0419, 0.8271], ["Si", 0.674, 0.7235, 0.6315], ["Si", 0.0764, 0.2545, 0.6711], ["Si", 0.1102, 0.6605, 0.8866], ["O", 0.2846, 0.6115, 0.6175], ["O", 0.9686, 0.6674, 0.8963], ["O", 0.854, 0.2671, 0.6147], ["O", 0.5467, 0.1613, 0.8653], ["Si", 0.8472, 0.2754, 0.6479], ["O", 0.6681, 0.5109, 0.9474], ["O", 0.4623, 0.5256, 0.9632], ["O", 0.2228, 0.1086, 0.7291], ["O", 0.1542, 0.4149, 0.6622], ["Si", 0.2505, 0.9763, 0.7972], ["O", 0.1945, 0.6733, 0.9148], ["O", 0.1327, 0.1546, 0.6561], ["O", 0.908, 0.6011, 0.6972], ["O", 0.1747, 0.8716, 0.9628], ["Nb", 0.4116, 0.962, 0.8717], ["Si", 0.7752, 0.8385, 0.69], ["O", 0.6896, 0.1942, 0.6597], ["O", 0.496, 0.9767, 0.963], ["O", 0.2555, 0.4799, 0.9203], ["O", 0.1454, 0.2926, 0.6157], ["O", 0.275, 0.0548, 0.8807], ["O", 0.3851, 0.6308, 0.6774], ["O", 0.1377, 0.9218, 0.6558], ["O", 0.7771, 0.7314, 0.7117], ["O", 0.7271, 0.1797, 0.9173], ["Si", 0.9457, 0.3843, 0.8505], ["O", 0.3371, 0.8959, 0.8026], ["O", 0.393, 0.3643, 0.7135], ["O", 0.7861, 0.6791, 0.6205], ["O", 0.6821, 0.7961, 0.9615], ["O", 0.7521, 0.6805, 0.8635], ["O", 0.5919, 0.2886, 0.6212], ["Si", 0.5642, 0.2231, 0.6521], ["Si", 0.8672, 0.2711, 0.936], ["O", 0.9702, 0.4188, 0.7664], ["O", 0.3714, 0.684, 0.8162], ["O", 0.1789, 0.3083, 0.7511], ["Si", 0.3258, 0.7511, 0.7921], ["O", 0.9844, 0.9612, 0.9645], ["O", 0.5455, 0.5492, 0.9003], ["O", 0.9161, 0.6907, 0.9604], ["O", 0.6423, 0.8269, 0.815], ["O", 0.4215, 0.0679, 0.6529], ["O", 0.4931, 0.2097, 0.73], ["O", 0.0378, 0.8768, 0.8579], ["O", 0.4222, 0.7854, 0.7651], ["O", 0.9, 0.6758, 0.7499], ["O", 0.3346, 0.944, 0.7404], ["O", 0.9344, 0.233, 0.8557], ["O", 0.4635, 0.721, 0.9259], ["Si", 0.5295, 0.3421, 0.71], ["O", 0.3348, 0.1097, 0.7769], ["O", 0.0975, 0.8693, 0.7845], ["Si", 0.2962, 0.6337, 0.9318], ["O", 0.7907, 0.3658, 0.8507], ["O", 0.1451, 0.3063, 0.9632], ["Si", 0.348, 0.0944, 0.7439], ["Nb", 0.8102, 0.5368, 0.9259], ["O", 0.3758, 0.3376, 0.6029], ["Si", 0.7537, 0.0155, 0.7392], ["O", 0.8942, 0.0291, 0.8196], ["Nb", 0.3369, 0.5294, 0.6452], ["Si", 0.1498, 0.3263, 0.9308], ["Si", 0.6494, 0.3299, 0.8674], ["Si", 0.0312, 0.9806, 0.6502], ["O", 0.5179, 0.5933, 0.6223], ["O", 0.7087, 0.4037, 0.8981], ["O", 0.1524, 0.6427, 0.6839], ["O", 0.1116, 0.2458, 0.7033], ["Si", 0.9874, 0.523, 0.6853], ["O", 0.1984, 0.2269, 0.9142], ["O", 0.62, 0.2601, 0.9635], ["O", 0.8924, 0.4315, 0.9408], ["O", 0.5028, 0.6212, 0.8512], ["O", 0.6045, 0.0114, 0.7401], ["O", 0.0486, 0.5074, 0.8718], ["Si", 0.276, 0.9843, 0.6365], ["Nb", 0.8932, 0.8164, 0.8849], ["Si", 0.444, 0.8869, 0.7392], ["O", 0.5528, 0.3136, 0.678], ["O", 0.9955, 0.2796, 0.919], ["Si", 0.2636, 0.257, 0.6283], ["O", 0.1138, 0.1416, 0.8532], ["O", 0.6683, 0.4704, 0.7234], ["Si", 0.5854, 0.5595, 0.8683], ["O", 0.6732, 0.7486, 0.6647], ["O", 0.5041, 0.8719, 0.8547], ["O", 0.3992, 0.797, 0.7114], ["O", 0.8722, 0.9739, 0.8748], ["O", 0.4492, 0.9549, 0.9065], ["Nb", 0.0412, 0.3582, 0.7377], ["O", 0.7444, 0.9373, 0.71], ["Si", 0.949, 0.0962, 0.8504], ["O", 0.9783, 0.9695, 0.6193], ["O", 0.7921, 0.7275, 0.9178], ["Si", 0.0283, 0.8548, 0.9517]]}, "definitions": "The barrier for holes is the channel's valence edge less the insulator's, and that for electrons is the insulator's conduction edge less the channel's. By our own rule, the glass's valence edge passes over one filled level for every 20 anions, which in oxides usually puts it 0.2 to 0.7 eV under the highest, and with nitrogen can put it further. Its conduction edge passes over up to as many empty levels that are spread over fewer than ten atoms.", "run_times": ["r²SCAN and HSE06 on the channel's crystal (4 atoms): 11 s on 16 vCPUs (Intel Xeon).", "melt, quench and vibrations of the glass with PET-MAD, 6 runs (124 atoms): 2,899 to 3,081 s each on 4 vCPUs (AMD EPYC).", "r²SCAN relaxation of the glass in the DFT code, 6 runs (124 atoms): 140 to 520 s each on 16 vCPUs (AMD EPYC, Intel Xeon).", "levels of the glass in the DFT code, once with HSE06 and twice with dielectric-dependent PBE0, 6 runs (124 atoms): 265 to 949 s each on 16 vCPUs (AMD EPYC, Intel Xeon).", "melt and quench of the insulator on the channel with PET-MAD, 10 runs (301 atoms): 733 to 3,755 s each on 16 vCPUs (AMD EPYC, Intel Xeon).", "r²SCAN relaxation of the stack in the DFT code, 10 runs (391 atoms): 423 to 1,255 s each on 16 vCPUs (AMD EPYC, Intel Xeon)."]}